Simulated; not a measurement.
{"material": "amorphous SiO₂/largely crystalline HfO₂ with an oxide layer of 50% Sc and 50% Te", "family": "dipole layers between amorphous silica and largely crystalline hafnia", "design": {"dopant": "Sc", "codopant": "Te", "share": 50}, "added_cations_1e14_per_cm2": {"Sc": 3.63, "Te": 3.63}, "method": "Learned potentials made this structure. NEP89 quenched the two films, and PET-MAD relaxed them, and then, with every mass set to 25 u, melted the middle of the stack at 5000 K, held it at 3200 K for 4.5 ps, cooled it to 1400 K in 9 ps and then to 100 K, and relaxed it. r²SCAN at 500 eV (PAW, Γ point, dipole correction) then relaxed it for up to 12 steps, towards 0.12 eV/Å. Atoms tagged 0 stayed where the potentials put them, and those tagged 2 moved as one body. The undoped stacks' and crystalline oxides' values were calculated beforehand in the DFT code, with the same PAW files. A threshold shift is the vacuum step of a blank, which is the same stack with a layer of HfO₂, less this stack's.", "check_against_measurements": "This method missed its check: for six elements, differences between mean shifts were 0.32 V off, where 0.25 was allowed and predicting no change gives 0.44. That supports a large change's direction, and not its size. The other quantities are unchecked. Measured with Sc alone, in other stacks: −0.05 V for a whole film of its oxide, with fixed charge taken out (Adachi et al., ECS Transactions 11(4), 157, 2007). No measured shift was compared for Te.", "limits": "There is no silicon channel, gate metal or fixed charge, and the layer was put at the interface by hand. The potentials have no explicit long-range electrostatics. PET-MAD's energies favour large dipoles more than r²SCAN's do, so it probably exaggerates differences between layers. The slab's free faces can set its gap. The melt's height is fixed by an assumed volume for each oxide, which the added thickness mostly repeats.", "note": "This is one small glass. Its step scatters from glass to glass by 0.6 to 1.2 V, depending on the layer, so only the mean of many is a prediction. A state's shares are as the DFT code divides it among the atoms, and another division would give other shares.", "zero_of_the_shifts": "The blank only adds HfO₂ to HfO₂, which should shift nothing, yet its vacuum step lies 0.26 ± 0.05 V from that of the stack with no layer, for an unknown cause. So the zero of these shifts is unsure by about that much, and those from the blank were mostly more negative than the measured ones.", "threshold_shift_of_all_cells_V": {"mean": -0.511, "standard_error": 0.065, "cells": 126, "mean_from_the_stack_with_no_layer": -0.248}, "r2SCAN": {"vacuum_step_hafnia_less_silica_eV": -1.939, "slab_gap_eV": 4.066, "highest_filled_state_shares": {"O": 0.95, "Si": 0.03, "Hf": 0.01, "Sc": 0.0, "Te": 0.02}, "lowest_empty_state_shares": {"O": 0.43, "Si": 0.0, "Hf": 0.04, "Sc": 0.11, "Te": 0.42}, "threshold_shift_V": 0.012, "largest_force_left_eV_per_angstrom": 0.054, "dopants": {"Sc": {"effective_coordination_number": 5.24, "oxygen_bond_angstrom": 2.097, "share_of_its_oxygens_on_Si": 0.3, "share_of_its_oxygens_on_Hf": 0.5}, "Te": {"effective_coordination_number": 3.19, "oxygen_bond_angstrom": 1.914, "share_of_its_oxygens_on_Si": 0.14, "share_of_its_oxygens_on_Hf": 0.5}}, "Si_O_Si_bridges": 45, "oxygens_on_one_Si": 7, "O_O_bonds": 0}, "structure_from_the_learned_potentials": {"cell_angstrom": [10.5, 10.5, 29.0], "elements": "O O O O Si O O Si Si Si O O Si O O O O Si Si O O O O O Si Si O Si O O O O O Si Si Si O Si Si Si Si O O O O O O Si O O O O O O O O O O Si Si Si O O Si O O Si O O O Si O O O O O Hf O O Hf O O O O Hf O O O O O O O Hf O Hf O Hf O O Hf O O Hf Hf Hf Hf O Hf Hf O O Hf O O Hf O O O O O O Hf Hf O Hf O O O O O Hf Hf Hf O O Hf O Hf O O Hf O O O Sc O O Te O Te Sc O Te O O Sc O O O O O Te O Sc O O", "tags": "1011010000011000100100010110010101111111100011011001010111101110100100012111122221221221111122111222111211122112121221212111211212122222122112221111111111111111111111", "positions_angstrom": [[3.604, 7.767, 10.648], [8.428, 9.501, 7.224], [1.238, 2.675, 9.409], [10.345, 3.909, 11.491], [6.46, 1.243, 5.747], [8.617, 8.287, 11.827], [7.334, 5.438, 5.464], [0.918, 10.482, 6.261], [5.293, 10.36, 7.992], [8.407, 6.592, 5.922], [3.147, 2.494, 5.83], [8.677, 5.658, 12.182], [7.172, 8.3, 11.046], [2.041, 4.934, 5.8], [6.105, 4.55, 7.714], [6.341, 0.931, 7.34], [5.146, 10.476, 9.578], [0.314, 2.493, 8.074], [7.405, 8.448, 7.919], [1.835, 9.736, 10.11], [0.814, 1.424, 6.984], [8.409, 8.034, 5.092], [5.873, 8.886, 7.53], [4.548, 5.523, 9.547], [0.693, 5.272, 6.668], [5.23, 0.064, 11.2], [5.653, 1.507, 11.762], [3.574, 0.929, 5.875], [9.287, 2.164, 8.467], [5.436, 3.038, 9.796], [3.861, 0.274, 7.351], [10.214, 1.476, 11.067], [2.281, 0.068, 5.363], [0.595, 9.36, 9.09], [1.357, 7.201, 13.59], [9.09, 4.719, 10.892], [4.077, 5.417, 12.016], [0.685, 6.331, 9.418], [9.152, 1.192, 9.826], [8.864, 7.122, 12.907], [2.725, 8.997, 11.272], [7.872, 6.982, 7.414], [10.147, 10.115, 5.313], [5.003, 0.852, 5.077], [6.32, 9.489, 11.71], [0.276, 7.869, 9.604], [0.218, 3.897, 7.333], [6.638, 2.685, 10.927], [9.775, 10.258, 9.361], [9.927, 5.966, 5.897], [1.153, 6.205, 7.896], [6.406, 6.908, 11.259], [7.592, 0.254, 5.087], [1.904, 8.355, 12.545], [3.555, 4.084, 7.841], [7.661, 1.399, 10.4], [1.951, 5.821, 10.331], [6.495, 3.607, 12.419], [0.787, 2.69, 10.989], [6.264, 4.364, 6.082], [3.543, 6.152, 10.604], [10.238, 7.386, 13.682], [9.788, 5.562, 9.702], [4.898, 4.13, 8.754], [7.82, 3.879, 10.423], [6.743, 2.852, 5.632], [3.355, 4.049, 6.215], [2.061, 2.814, 11.964], [0.94, 9.397, 7.465], [4.732, 4.597, 5.527], [8.635, 9.6, 5.614], [7.514, 8.56, 9.504], [4.551, 9.527, 22.108], [9.819, 0.564, 16.666], [7.146, 4.57, 14.8], [5.458, 5.486, 16.926], [5.5, 0.868, 17.295], [7.32, 0.781, 23.867], [2.022, 9.526, 21.901], [0.78, 2.528, 23.49], [7.32, 7.783, 23.879], [4.203, 8.331, 16.19], [7.32, 4.276, 23.873], [4.876, 4.282, 23.916], [3.13, 2.62, 15.757], [4.876, 7.776, 23.918], [4.555, 2.53, 22.102], [0.942, 7.379, 18.935], [8.571, 7.788, 20.29], [3.222, 5.691, 17.952], [5.433, 2.213, 18.878], [5.202, 6.296, 14.496], [6.025, 2.528, 23.496], [9.798, 9.527, 22.11], [2.929, 4.184, 13.106], [2.889, 4.554, 15.227], [6.836, 9.314, 19.823], [4.878, 0.78, 23.918], [7.271, 6.036, 21.918], [6.023, 9.527, 23.499], [6.091, 4.539, 19.529], [3.154, 7.825, 20.281], [7.101, 2.672, 19.854], [0.775, 6.028, 23.492], [9.72, 4.037, 18.503], [2.014, 9.414, 19.654], [8.048, 0.832, 20.283], [3.437, 7.778, 22.387], [6.019, 6.029, 23.499], [3.39, 4.212, 20.166], [8.808, 6.021, 18.338], [8.684, 7.78, 22.401], [6.984, 0.212, 16.128], [7.27, 9.529, 21.914], [2.054, 2.634, 19.677], [4.554, 6.03, 22.099], [10.132, 4.282, 23.92], [2.782, 0.77, 20.133], [2.073, 7.781, 23.865], [8.533, 4.221, 20.284], [9.8, 6.031, 22.106], [2.259, 6.058, 19.653], [7.357, 6.086, 19.818], [0.074, 9.735, 19.344], [3.44, 4.279, 22.384], [10.026, 3.962, 16.525], [8.144, 9.535, 18.392], [2.026, 2.53, 21.901], [5.396, 10.139, 18.799], [2.073, 4.275, 23.858], [4.638, 4.1, 18.192], [3.442, 0.778, 22.384], [8.688, 4.28, 22.399], [10.133, 0.779, 23.919], [9.802, 2.532, 22.106], [0.778, 9.526, 23.491], [0.884, 4.551, 19.508], [8.69, 0.779, 22.396], [2.073, 0.776, 23.855], [1.206, 2.263, 15.038], [9.599, 8.033, 18.462], [2.024, 6.034, 21.906], [10.131, 7.776, 23.923], [7.275, 2.534, 21.912], [6.252, 5.655, 12.676], [5.194, 2.822, 16.426], [2.292, 9.551, 17.679], [6.75, 6.224, 15.642], [2.023, 7.404, 15.075], [10.044, 3.26, 14.773], [6.306, 2.816, 14.278], [2.92, 2.874, 17.82], [8.739, 10.04, 15.574], [1.618, 5.686, 13.145], [8.528, 2.129, 14.676], [3.614, 6.32, 16.006], [0.246, 2.202, 19.009], [3.77, 10.118, 11.802], [3.854, 0.61, 16.124], [6.088, 7.51, 19.519], [9.269, 8.395, 16.44], [2.75, 9.433, 15.872], [7.562, 7.06, 13.878], [9.38, 0.744, 18.65], [4.215, 2.79, 13.991], [8.257, 2.573, 18.256]]}, "structure_after_r2SCAN": {"cell_angstrom": [10.5, 10.5, 29.0], "elements": "O O O O Si O O Si Si Si O O Si O O O O Si Si O O O O O Si Si O Si O O O O O Si Si Si O Si Si Si Si O O O O O O Si O O O O O O O O O O Si Si Si O O Si O O Si O O O Si O O O O O Hf O O Hf O O O O Hf O O O O O O O Hf O Hf O Hf O O Hf O O Hf Hf Hf Hf O Hf Hf O O Hf O O Hf O O O O O O Hf Hf O Hf O O O O O Hf Hf Hf O O Hf O Hf O O Hf O O O Sc O O Te O Te Sc O Te O O Sc O O O O O Te O Sc O O", "tags": "1011010000011000100100010110010101111111100011011001010111101110100100012111122221221221111122111222111211122112121221212111211212122222122112221111111111111111111111", "positions_angstrom": [[3.517, 7.777, 10.631], [8.428, 9.501, 7.224], [1.227, 2.646, 9.412], [10.286, 3.896, 11.432], [6.46, 1.243, 5.747], [8.488, 8.243, 11.86], [7.334, 5.438, 5.464], [0.918, 10.482, 6.261], [5.293, 10.36, 7.992], [8.407, 6.592, 5.922], [3.147, 2.494, 5.83], [8.598, 5.611, 12.122], [7.087, 8.268, 11.025], [2.041, 4.934, 5.8], [6.105, 4.55, 7.714], [6.341, 0.931, 7.34], [5.123, 10.498, 9.585], [0.314, 2.493, 8.074], [7.405, 8.448, 7.919], [1.807, 9.786, 10.084], [0.814, 1.424, 6.984], [8.409, 8.034, 5.092], [5.873, 8.886, 7.53], [4.544, 5.505, 9.568], [0.693, 5.272, 6.668], [5.173, 0.046, 11.204], [5.675, 1.473, 11.82], [3.574, 0.929, 5.875], [9.287, 2.164, 8.467], [5.39, 2.963, 9.734], [3.861, 0.274, 7.351], [10.145, 1.459, 11.061], [2.281, 0.068, 5.363], [0.577, 9.365, 9.078], [1.164, 7.22, 13.491], [9.043, 4.714, 10.825], [3.974, 5.447, 12.002], [0.659, 6.331, 9.405], [9.12, 1.17, 9.796], [8.694, 7.043, 12.907], [2.648, 9.017, 11.253], [7.872, 6.982, 7.414], [10.147, 10.115, 5.313], [5.003, 0.852, 5.077], [6.232, 9.449, 11.708], [0.292, 7.874, 9.616], [0.218, 3.897, 7.333], [6.636, 2.683, 10.803], [9.745, 10.239, 9.345], [9.927, 5.966, 5.897], [1.153, 6.205, 7.896], [6.306, 6.884, 11.21], [7.592, 0.254, 5.087], [1.755, 8.399, 12.492], [3.555, 4.084, 7.841], [7.609, 1.364, 10.334], [1.922, 5.781, 10.293], [6.37, 3.647, 12.209], [0.725, 2.663, 10.972], [6.264, 4.364, 6.082], [3.494, 6.159, 10.572], [10.06, 7.37, 13.673], [9.749, 5.586, 9.664], [4.898, 4.13, 8.754], [7.814, 3.842, 10.306], [6.743, 2.852, 5.632], [3.355, 4.049, 6.215], [1.969, 2.788, 11.97], [0.94, 9.397, 7.465], [4.732, 4.597, 5.527], [8.635, 9.6, 5.614], [7.492, 8.564, 9.506], [3.88, 9.532, 21.933], [9.286, 0.556, 16.49], [6.699, 4.337, 14.675], [5.094, 5.462, 16.945], [5.083, 0.956, 17.166], [6.649, 0.785, 23.692], [1.351, 9.53, 21.726], [0.109, 2.532, 23.315], [6.649, 7.788, 23.704], [3.88, 8.384, 16.131], [6.649, 4.28, 23.699], [4.206, 4.286, 23.741], [2.706, 2.628, 15.666], [4.206, 7.78, 23.744], [3.885, 2.534, 21.928], [0.324, 7.362, 18.711], [7.939, 7.787, 20.1], [2.737, 5.734, 17.828], [4.799, 2.185, 18.864], [4.96, 6.268, 14.48], [5.354, 2.532, 23.321], [9.128, 9.531, 21.936], [2.765, 4.24, 13.05], [2.584, 4.569, 15.117], [6.227, 9.316, 19.637], [4.207, 0.784, 23.744], [6.6, 6.04, 21.743], [5.353, 9.532, 23.324], [5.455, 4.516, 19.528], [2.501, 7.83, 20.115], [6.497, 2.665, 19.709], [0.104, 6.032, 23.317], [9.086, 4.022, 18.312], [1.404, 9.418, 19.445], [7.447, 0.819, 20.111], [2.766, 7.782, 22.212], [5.349, 6.033, 23.324], [2.725, 4.215, 20.023], [8.172, 6.007, 18.152], [8.013, 7.784, 22.226], [6.505, 0.343, 15.84], [6.599, 9.534, 21.739], [1.396, 2.641, 19.496], [3.883, 6.034, 21.924], [9.461, 4.286, 23.746], [2.126, 0.77, 19.953], [1.402, 7.785, 23.69], [7.927, 4.223, 20.1], [9.129, 6.036, 21.931], [1.635, 6.069, 19.458], [6.705, 6.088, 19.626], [-0.534, 9.719, 19.13], [2.769, 4.283, 22.209], [9.437, 3.901, 16.339], [7.521, 9.54, 18.186], [1.356, 2.535, 21.726], [4.835, 10.17, 18.6], [1.402, 4.279, 23.684], [4.047, 4.091, 18.154], [2.771, 0.782, 22.21], [8.017, 4.284, 22.224], [9.462, 0.784, 23.744], [9.132, 2.536, 21.932], [0.108, 9.53, 23.316], [0.263, 4.564, 19.262], [8.019, 0.783, 22.221], [1.402, 0.78, 23.68], [0.777, 2.289, 14.933], [8.985, 8.026, 18.265], [1.353, 6.039, 21.731], [9.46, 7.78, 23.748], [6.604, 2.538, 21.738], [6.072, 5.641, 12.637], [4.605, 2.877, 16.511], [1.765, 9.484, 17.476], [6.465, 5.953, 15.614], [1.789, 7.407, 14.99], [9.649, 3.25, 14.581], [6.017, 2.555, 13.822], [2.285, 2.902, 17.682], [8.239, 10.07, 15.349], [1.45, 5.734, 12.991], [8.254, 2.012, 14.327], [3.349, 6.356, 15.953], [-0.43, 2.211, 18.878], [3.71, 10.122, 11.805], [3.427, 0.638, 16.041], [5.447, 7.522, 19.377], [8.682, 8.42, 16.258], [2.41, 9.42, 15.73], [7.39, 6.884, 13.856], [8.761, 0.733, 18.451], [3.985, 2.78, 13.934], [7.579, 2.542, 18.046]]}, "run_times": ["melt and quench of 2 cells with the learned potential PET-MAD, 64 runs (166 atoms): 2,055 to 4,814 s each on 4 vCPUs (AMD EPYC, Intel Xeon).", "r²SCAN relaxation, 128 runs (166 atoms): 116 to 928 s each on 16 vCPUs (AMD EPYC, Intel Xeon).", "HSE06 single point, 4 runs (166 atoms): 445 to 542 s each on 16 vCPUs (AMD EPYC)."]}